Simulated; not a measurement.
{"formula": "ZnFe(PO4)2", "space_group": "P2_1/m", "property": "band gap", "method": {"name": "HSE06, without phonons or spin–orbit coupling", "program": "dft", "known_error": "In our tests HSE06 and r²SCAN disagreed on which magnets are half-metals, as on Co₂MnSi and Co₂FeSi, and we have no test of one spin's gap against measurement."}, "notes": ["HSE06 exaggerates a metal's splitting of the spins, and can make a half-metal of one that really has no such gap, or no moments.", "The calculation keeps the crystal's symmetry, so it could miss a gap that needs orbitals or charges to order, or atoms to pair.", "The remaining notes are on the crystal's structure and ground state.", "r²SCAN+U can choose the wrong magnetic order, or give one to a crystal that really has none."], "caution": "The crystal's structure or ground state is in some doubt; see the notes after the results.", "structure": {"cell": {"a": 4.802, "b": 5.834, "c": 9.756, "beta": 90.25}, "sites": [["Zn", "2e", 0.0822, 0.25, 0.2188], ["Fe", "2e", 0.4352, 0.25, 0.7219], ["P", "2e", 0.6031, 0.25, 0.407], ["P", "2e", 0.8819, 0.25, 0.9059], ["O", "2e", 0.1935, 0.25, 0.8772], ["O", "2e", 0.2898, 0.25, 0.3889], ["O", "2e", 0.6672, 0.25, 0.5612], ["O", "2e", 0.8397, 0.25, 0.0596], ["O", "4f", 0.2725, 0.5478, 0.166], ["O", "4f", 0.2548, 0.541, 0.6629]], "relaxed_in": "r²SCAN+U (U = 2.5 eV on Fe)", "starting_structure": "a calculated one from the Alexandria database"}, "values": {"band_gap_eV": 0.0, "gap_of_one_spin_eV": 3.72, "sizes_of_the_largest_moments_within_atomic_spheres_μB": {"Fe": 3.88, "O": 0.12}}, "ground_state": {"method": "r²SCAN+U", "program": "dft", "energy_above_hull_meV_per_atom": 101, "band_gap_eV": 0.0, "magnetic_order": "ferromagnetic"}, "notes_on_the_results": {"notes": ["It is a half-metal in HSE06: the minority spin has a gap of 3.72 eV, with the Fermi level about 0.6 eV above the gap's lower edge.", "In r²SCAN+U it is a half-metal too.", "The remaining notes are on the crystal's structure and ground state.", "The ground state's Fermi level lies about 0.4 eV below a gap of about 2.1 eV, with 2 holes between them for every 24 atoms.", "The crystal comes out as a metal with its U, which suits insulators: a U favours moments, and an order of charges or orbitals that would open a gap can be missed."]}, "run_times": {"this_property": ["HSE06 single point with band energies (24 atoms, 64 k-points, bands at 8 k-points, spin-polarised): 14 min on 16 vCPUs (AMD EPYC).", "HSE06 single point with band energies (24 atoms, 64 k-points, bands at 8 k-points, spin-polarised): 7.3 min on 32 vCPUs (AMD EPYC).", "PBEsol+U single point, 2 runs (24 atoms, 12 k-points, spin-polarised): 9 to 12 s each on 4 vCPUs (AMD EPYC).", "PBEsol+U search for the lowest filling of the orbitals (24 atoms, 12 k-points, spin-polarised, light settings): 13 s on 4 vCPUs (AMD EPYC).", "Together these used 7.6 vCPU-hours."]}}